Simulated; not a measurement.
{"formula": "SrHfSi2O7", "space_group": "C2", "property": "piezoelectric response", "method": {"name": "r²SCAN, from the Berry phases and stresses of strained cells, the Born charges and the vibrations at Γ, at 0 K", "program": "dft", "known_error": "In our tests of r²SCAN on three crystals like wurtzite, d₃₃ was 2 to 20% from the measured one, and a soft crystal's coefficients, or those whose electrons' and atoms' parts largely cancel, can be much further off."}, "notes": ["The coefficients are the independent ones of one domain, in Voigt's notation, with x along a and y in the plane of a and b. e is for a held strain, and d for a free crystal. Both change sign in the inverted crystal.", "The values leave out spin–orbit coupling.", "The remaining notes are on the crystal's structure and ground state.", "The gap in r²SCAN is typically 20 to 30% too narrow, by our tests."], "structure": {"cell": {"a": 7.023, "b": 8.707, "c": 4.674, "beta": 100.18}, "sites": [["Sr", "2a", 0, 0, 0], ["Hf", "2a", 0, 0.5993, 0], ["Si", "4c", 0.2095, 0.2749, 0.4256], ["O", "2b", 0, 0.2101, 0.5], ["O", "4c", 0.1361, 0.7794, 0.276], ["O", "4c", 0.1737, 0.436, 0.2461], ["O", "4c", 0.2218, 0.6428, 0.7806]], "relaxed_in": "r²SCAN", "starting_structure": "a calculated one from the Open Quantum Materials Database"}, "values": {"largest_longitudinal_e_C_per_m2": 0.71, "largest_longitudinal_d_pC_per_N": 3.6, "largest_shear_d_pC_per_N": 9.7, "size_of_hydrostatic_d_pC_per_N": 1.4, "largest_longitudinal_g_mV_m_per_N": 36.6, "largest_thickness_coupling_k2_percent": 2.2, "largest_shear_thickness_coupling_k2_percent": 5.0, "largest_clamped_film_e31f_C_per_m2": 1.07, "largest_harvesting_figure_GPa": 9.2, "e_C_per_m2": {"e14": 0.43, "e16": 0.54, "e21": 0.01, "e22": -0.22, "e23": -0.29, "e25": 0.03, "e34": -0.71, "e36": -0.24}, "d_pC_per_N": {"d14": 2.2, "d16": 8.8, "d21": 0.9, "d22": -1.0, "d23": -1.2, "d25": 1.2, "d34": -7.4, "d36": -0.9}, "elastic_constants_GPa": {"C11": 297, "C12": 88.1, "C13": 106, "C22": 196, "C23": 124, "C33": 222, "C44": 91.8, "C55": 98.6, "C66": 55.5, "C15": -14.0, "C25": 47.6, "C35": 22.7, "C46": 25.5}}, "ground_state": {"method": "r²SCAN", "program": "dft", "energy_above_hull_meV_per_atom": 26, "magnetic_order": "none"}, "notes_on_the_results": {"notes": ["The longitudinal e is largest in size along (x, y, z) = (−0.06, 0.62, 0.78), at −0.71 C/m². Of that, −0.05 comes from the electrons with the atoms held, and −0.66 from the atoms' shifts, to which the vibration at 54 cm⁻¹ (73% Sr and 17% Hf, by kinetic energy) gives −0.42.", "A plate's most nearly longitudinal thickness vibration has a coupling k² of up to 2.2%, with the plate's normal along (x, y, z) = (−0.15, 0.64, 0.75). Along it, the static permittivity with the cell held is 11.3, and the stiffness against stretching is 235 GPa. A shear thickness vibration's k² is up to 5.0%, with the normal along (x, y, z) = (−0.10, 0.00, 0.99). Its motion is along (x, y, z) = (0.00, 1.00, 0.00), with an e of 0.71 C/m² in size and a stiffness at zero field of 86.4 GPa. The static permittivity along that normal is 12.6.", "In a film that its substrate holds in the plane, the transverse coefficient e₃₁,f, which is the charge on its faces for a stretch in the plane, is up to 1.07 C/m² in size, with the film's normal along (x, y, z) = (−0.89, 0.29, 0.36). With that normal, e₃₁,f is −1.07 C/m² for a stretch along (x, y, z) = (0.45, 0.69, 0.56), against +0.34 for one across that. Of the −1.07, −0.06 comes from the electrons with the atoms held, and −1.01 from the atoms' shifts, to which the vibration at 54 cm⁻¹ (73% Sr and 17% Hf, by kinetic energy) gives −0.72. The harvesting figure e₃₁,f²/ε is up to 9.2 GPa, with the normal along (x, y, z) = (−0.89, 0.35, 0.30), where e₃₁,f is 1.06 C/m² in size and the film's relative permittivity is 13.9.", "In size, the largest longitudinal d is 3.6 pC/N, along (x, y, z) = (−0.05, 0.61, 0.79). The largest voltage coefficient g of a plate with electrodes on its faces, which is d over the free crystal's permittivity, both along its normal, is 36.6 mV m/N, along (x, y, z) = (0.00, 0.67, 0.74). The largest shear coefficient of any cut is 9.7 pC/N in size, with the field along (x, y, z) = (−0.73, 0.00, 0.68), and the shear in the plane normal to the field. The hydrostatic coefficient, which is the polarisation that an equal pressure on all sides gives, is 1.4 pC/N in size. For a field along the polar axis, in whichever sense gives the larger result, the least of the three principal strain coefficients is −1.0 pC/N.", "The remaining notes are on the crystal's structure and ground state.", "The crystal lies 26 meV per atom above another structure of this formula, one from OQMD in space group P2_1/c."]}, "run_times": {"this_property": ["r²SCAN DFPT Γ-point phonons, permittivity and Born charges with their ground state (11 atoms, 75 k-points, further k-points of its own for the field's response): 23 s on 16 vCPUs (Intel Xeon).", "r²SCAN single point with Berry-phase polarisation, 9 runs (11 atoms, 150 k-points): 16 to 34 s each on 4 vCPUs (Intel Xeon), summing to 3.4 min.", "Together these used 20 vCPU-minutes."]}}